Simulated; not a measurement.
{"formula": "Ba2Ag3AuBi4", "space_group": "P-4m2", "property": "plasma frequency and Fermi velocity", "method": {"name": "r²SCAN+rVV10", "program": "The DFT code and BoltzTraP2 26.3.1", "known_error": "In our tests on 28 metals, its plasma frequencies missed the measured ones by 13% in the median and were mostly too high, most of all in the magnets Fe and FeSn, at 1.7 and 2.6 times the measured."}, "notes": ["BoltzTraP2 interpolated the bands from 1176 irreducible k-points. The sums over the Fermi surface are at 300 K, without spin–orbit coupling. The plasma frequency is Drude's, unscreened. All electrons are taken to have one mean free path λ, which isn't calculated. Correlations that make electrons heavier are left out."], "structure": {"cell": {"a": 4.95, "c": 11.722}, "sites": [["Ba", "2g", 0, 0.5, 0.2345], ["Ag", "1a", 0, 0, 0], ["Ag", "2g", 0, 0.5, 0.6342], ["Au", "1b", 0.5, 0.5, 0], ["Bi", "1c", 0.5, 0.5, 0.5], ["Bi", "1d", 0, 0, 0.5], ["Bi", "2g", 0, 0.5, 0.8717]], "relaxed_in": "r²SCAN+rVV10", "starting_structure": "a calculated one from the Alexandria database"}, "values": {"plasma_frequency_eV": 3.98, "rms_fermi_velocity_1e5_m_per_s": 7.07, "resistivity_times_mean_free_path_1e-16_ohm_m2": 24.0, "lowest_plasma_frequency_eV": 1.71, "highest_plasma_frequency_eV": 4.72, "resistivity_times_mean_free_path_along_best_axis_1e-16_ohm_m2": 17.5, "resistivity_times_mean_free_path_along_worst_axis_1e-16_ohm_m2": 93.3}, "ground_state": {"method": "r²SCAN+rVV10", "program": "dft", "energy_above_hull_meV_per_atom": 40, "magnetic_order": "none"}, "notes_on_the_results": {"notes": ["The plasma frequency is 4.72 eV in the ab plane and 1.71 along c, with a root mean square of 3.98. On their own k-mesh, these sums have 0.35 states per eV and atom at the Fermi level.", "The resistivity times λ is 17.5 × 10⁻¹⁶ Ω m² in the ab plane and 93.3 along c, with a harmonic mean of 24.0."]}, "run_times": {"this_property": ["r²SCAN+rVV10 single point with band energies, 9 runs (10 atoms, 192 k-points): from 12 s (bands at 40 k-points) to 91 s (bands at 1,176 k-points) on 16 vCPUs (AMD EPYC), summing to 7.3 min.", "BoltzTraP2, band interpolation and Boltzmann transport, 5 runs (10 atoms, 6 bands): from 5 s (40 irreducible k-points) to 13 s (1,176 irreducible k-points) on 4 vCPUs (AMD EPYC), summing to 36 s.", "Together these used 2.0 vCPU-hours."]}}